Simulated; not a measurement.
{"formula": "Zn3GaAlSe6", "space_group": "R3", "property": "surface energy and band edges", "of": {"face": "(1 0 -1 1)", "terminations": ["Se, with Al at 0.71 Å beneath it as cut", "Zn, with Se at 0.60 Å beneath it as cut"]}, "method": {"name": "r²SCAN on a slab", "program": "dft"}, "notes": ["The cut breaks 6.5 Zn–Se (2.48 to 2.52 Å) and 2.2 Al–Se (2.41 Å) bonds per nm², for the two new faces together.", "The slab's two sides differ, so its energy and stress are their means, and any pair of numbers is in the order of the terminations.", "The slab is bare and stoichiometric. A learned potential (PET-OMat) chose its cut.", "The remaining notes are on the crystal's structure and ground state.", "The gap in r²SCAN is typically 20 to 30% too narrow, by our tests."], "caution": "Some of these results are doubtful; see the notes after them.", "values": {"mean_surface_energy_J_per_m2": null, "ionisation_energy_eV": null, "electron_affinity_eV": null}, "structure": {"cell": {"a": 6.867, "c": 19.354}, "sites": [["Zn", "9b", 0.0057, 0.3154, 0], ["Ga", "3a", 0, 0, 0.1647], ["Al", "3a", 0, 0, 0.5006], ["Se", "3a", 0, 0, 0.2907], ["Se", "3a", 0, 0, 0.6261], ["Se", "3a", 0, 0, 0.9478], ["Se", "9b", 0.0005, 0.3363, 0.127]], "relaxed_in": "r²SCAN", "starting_structure": "a calculated one, made by putting other elements into a structure from the Materials Project or the Crystallography Open Database and relaxing it with the learned potential PET-OMat", "slab": {"atoms": 33, "thickness_A": 17.1, "surface_cell": {"a": 6.87, "b": 7.57, "gamma": 117.0}}}, "ground_state": {"method": "r²SCAN", "program": "dft", "energy_above_hull_meV_per_atom": 22, "magnetic_order": "none"}, "notes_on_the_results": {"notes": ["As cut, the slab has an electric field inside, from a polar cut or from charge that passes between its sides, and it wasn't relaxed. Another termination of this face needn't have one. Such a field tilts a slab's levels, and makes its energy depend on its thickness. So its figures are unreliable, and none is given as a value."], "on_the_method": {"known_error": "None applies, since it gives no value."}}, "run_times": {"this_property": ["The learned potential PET-OMat, first guess at the structure, which DFT may not use (11 atoms): 9 s on 4 vCPUs (AMD EPYC).", "The learned potential PET-OMat, screening and relaxations of candidate slabs, 4 runs (at most 128 atoms): from 63 s (1 face) to 6.3 min (13 faces) on 16 vCPUs (AMD EPYC), summing to 10 min.", "r²SCAN single point, 23 runs: from 18 s (33 atoms, 6 k-points, cell with vacuum) to 11 min (132 atoms, 20 k-points, cell with vacuum) on 16 vCPUs (AMD EPYC), summing to 39 min.", "r²SCAN single point, 7 runs: from 16 s (11 atoms, 42 k-points) to 71 s (22 atoms, 32 k-points) on 4 vCPUs, summing to 4.2 min.", "r²SCAN relaxation in a fixed cell, 7 runs (cell with vacuum): from 29 s (33 atoms, 6 k-points, 6 steps) to 4.2 min (132 atoms, 4 k-points, 6 steps) on 16 vCPUs (AMD EPYC), summing to 11 min.", "r²SCAN single point with band energies, 3 runs (6 k-points, cell with vacuum): from 52 s (55 atoms, bands at 17 k-points) to 8.2 min (132 atoms, bands at 14 k-points) on 16 vCPUs (AMD EPYC), summing to 11 min.", "r²SCAN single point with band energies, 2 runs (11 atoms, bands at 1 k-point): 8 s (3×3×3 k-mesh) and 10 s (50 k-points) on 4 vCPUs (AMD EPYC).", "HSE06 single point with band energies (11 atoms, 50 k-points, bands at 2 k-points): 36 s on 16 vCPUs (AMD EPYC).", "HSE06 single point, 3 runs (4 k-points, cell with vacuum): from 75 s (33 atoms) to 15 min (88 atoms) on 16 vCPUs (AMD EPYC), summing to 17 min.", "Together these used 24 vCPU-hours.", "These runs were for 7 cuts of its faces together."]}}